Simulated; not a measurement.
{"formula": "Ir6Sn5B2", "space_group": "P-62m", "property": "shifts of the vibrations at Γ with pressure", "method": {"name": "harmonic modes at Γ, from force constants by perturbation theory in r²SCAN, in cells with 2% less and more volume, with the shape and atoms relaxed", "program": "The DFT code, with our own scripts for the modes and their slopes", "known_error": "In our only test on a metal, Sb, the slope was nearly twice the measured one, while in 14 insulators without moments, half of 62 measured slopes, all under 10 cm⁻¹ per GPa, were met within 0.4."}, "notes": ["A Grüneisen parameter is −d ln ν/d ln V, and a slope is that times the frequency over the bulk modulus, both at zero pressure and 0 K.", "In our tests, two codes' Grüneisen parameters differed by up to 0.15 for lines above 170 cm⁻¹, and mostly by up to 0.4 for those from 90 to 150, and none under 90 was compared. For a line near 90 cm⁻¹ that pressure softens fast, they were −5.9 and −4.4.", "In our tests on 20 non-magnetic metals in r²SCAN, 1.5 times the k-points along each axis changed the highest line's Grüneisen parameter by 3% or less in 18, and by 10 and 14% in the other two.", "The k-points can move a metal's low modes far: in our tests a denser mesh raised one by half in one metal, and made a large imaginary one real in another.", "The values leave out spin–orbit coupling."], "caution": "Some of these results are doubtful; see the notes after them.", "structure": {"cell": {"a": 6.645, "c": 5.611}, "sites": [["Ir", "6i", 0.2536, 0, 0.2456], ["Sn", "2c", "1/3", "2/3", 0], ["Sn", "3g", 0.597, 0, 0.5], ["B", "1a", 0, 0, 0], ["B", "1b", 0, 0, 0.5]], "relaxed_in": "r²SCAN", "starting_structure": "a measured one from the Crystallography Open Database"}, "values": {"highest_mode_slope_cm-1_per_GPa": 4.5, "highest_mode_gruneisen_parameter": 1.29, "least_gruneisen_parameter_of_modes_from_50_cm-1": 1.0, "modes": [{"frequency_cm-1": 53, "symmetry": "E″", "allowed_in": "Raman", "gruneisen_parameter": 6.1, "slope_cm-1_per_GPa": 1.7, "kinetic_energy_and_motion": "Ir 99%"}, {"frequency_cm-1": 85, "symmetry": "E″", "allowed_in": "Raman", "gruneisen_parameter": 3.0, "slope_cm-1_per_GPa": 1.3, "kinetic_energy_and_motion": "Ir 91%"}, {"frequency_cm-1": 95, "symmetry": "E″", "allowed_in": "Raman", "gruneisen_parameter": 1.5, "slope_cm-1_per_GPa": 0.8, "kinetic_energy_and_motion": "Ir 55%, Sn 45%"}, {"frequency_cm-1": 98, "symmetry": "A1″", "allowed_in": "neither Raman nor infrared", "gruneisen_parameter": 3.0, "slope_cm-1_per_GPa": 1.6, "kinetic_energy_and_motion": "Ir 98%"}, {"frequency_cm-1": 100, "symmetry": "A2″", "allowed_in": "infrared", "gruneisen_parameter": 3.6, "slope_cm-1_per_GPa": 1.9, "kinetic_energy_and_motion": "Sn 72%, Ir 28%"}, {"frequency_cm-1": 110, "symmetry": "A1″", "allowed_in": "neither Raman nor infrared", "gruneisen_parameter": 2.2, "slope_cm-1_per_GPa": 1.3, "kinetic_energy_and_motion": "Sn 98%"}, {"frequency_cm-1": 112, "symmetry": "E′", "allowed_in": "Raman and infrared", "gruneisen_parameter": 2.0, "slope_cm-1_per_GPa": 1.2, "kinetic_energy_and_motion": "Sn 78%, Ir 21%"}, {"frequency_cm-1": 113, "symmetry": "A2′", "allowed_in": "neither Raman nor infrared", "gruneisen_parameter": 1.3, "slope_cm-1_per_GPa": 0.8, "kinetic_energy_and_motion": "Ir 85%, Sn 15%"}, {"frequency_cm-1": 127, "symmetry": "E′", "allowed_in": "Raman and infrared", "gruneisen_parameter": 2.4, "slope_cm-1_per_GPa": 1.6, "kinetic_energy_and_motion": "Sn 93%"}, {"frequency_cm-1": 130, "symmetry": "E′", "allowed_in": "Raman and infrared", "gruneisen_parameter": 1.6, "slope_cm-1_per_GPa": 1.1, "kinetic_energy_and_motion": "Sn 76%, Ir 23%"}, {"frequency_cm-1": 131, "symmetry": "A2″", "allowed_in": "infrared", "gruneisen_parameter": 1.0, "slope_cm-1_per_GPa": 0.7, "kinetic_energy_and_motion": "Ir 65%, Sn 34%"}, {"frequency_cm-1": 150, "symmetry": "A1′", "allowed_in": "Raman", "gruneisen_parameter": 1.6, "slope_cm-1_per_GPa": 1.2, "kinetic_energy_and_motion": "Ir 64%, Sn 36%"}, {"frequency_cm-1": 152, "symmetry": "E″", "allowed_in": "Raman", "gruneisen_parameter": 2.8, "slope_cm-1_per_GPa": 2.2, "kinetic_energy_and_motion": "Ir 55%, Sn 45%"}, {"frequency_cm-1": 156, "symmetry": "E′", "allowed_in": "Raman and infrared", "gruneisen_parameter": 2.4, "slope_cm-1_per_GPa": 2.0, "kinetic_energy_and_motion": "Ir 71%, Sn 28%"}, {"frequency_cm-1": 158, "symmetry": "A2′", "allowed_in": "neither Raman nor infrared", "gruneisen_parameter": 2.0, "slope_cm-1_per_GPa": 1.7, "kinetic_energy_and_motion": "Sn 85%, Ir 15%"}, {"frequency_cm-1": 174, "symmetry": "A2″", "allowed_in": "infrared", "gruneisen_parameter": 2.37, "slope_cm-1_per_GPa": 2.1, "kinetic_energy_and_motion": "Sn 61%, Ir 39%"}, {"frequency_cm-1": 186, "symmetry": "E′", "allowed_in": "Raman and infrared", "gruneisen_parameter": 1.81, "slope_cm-1_per_GPa": 1.8, "kinetic_energy_and_motion": "Ir 76%, Sn 22%"}, {"frequency_cm-1": 203, "symmetry": "A1′", "allowed_in": "Raman", "gruneisen_parameter": 2.17, "slope_cm-1_per_GPa": 2.3, "kinetic_energy_and_motion": "Ir 79%, Sn 21%"}, {"frequency_cm-1": 221, "symmetry": "A1′", "allowed_in": "Raman", "gruneisen_parameter": 1.84, "slope_cm-1_per_GPa": 2.1, "kinetic_energy_and_motion": "Ir 56%, Sn 44%"}, {"frequency_cm-1": 222, "symmetry": "E′", "allowed_in": "Raman and infrared", "gruneisen_parameter": 2.26, "slope_cm-1_per_GPa": 2.6, "kinetic_energy_and_motion": "Sn 66%, Ir 33%"}, {"frequency_cm-1": 470, "symmetry": "E′", "allowed_in": "Raman and infrared", "gruneisen_parameter": 1.7, "slope_cm-1_per_GPa": 4.2, "kinetic_energy_and_motion": "B 97%; stretches Ir–B"}, {"frequency_cm-1": 499, "symmetry": "A2″", "allowed_in": "infrared", "gruneisen_parameter": 1.59, "slope_cm-1_per_GPa": 4.2, "kinetic_energy_and_motion": "B 98%; stretches Ir–B"}, {"frequency_cm-1": 555, "symmetry": "E′", "allowed_in": "Raman and infrared", "gruneisen_parameter": 1.33, "slope_cm-1_per_GPa": 3.9, "kinetic_energy_and_motion": "B 97%; stretches Ir–B"}, {"frequency_cm-1": 661, "symmetry": "A2″", "allowed_in": "infrared", "gruneisen_parameter": 1.29, "slope_cm-1_per_GPa": 4.5, "kinetic_energy_and_motion": "B 99%; stretches Ir–B"}], "bulk_modulus_GPa": 191, "percent_change_of_axes_for_1_percent_of_volume": {"a": 0.37, "c": 0.26}}, "ground_state": {"method": "r²SCAN", "program": "dft", "energy_above_hull_meV_per_atom": 0, "magnetic_order": "none"}, "notes_on_the_results": {"notes": ["If it's really a metal, free electrons largely hide the infrared lines.", "A separate calculation of its harmonic spectrum, by frozen waves, found no imaginary mode at its own wavevectors."]}, "run_times": {"this_property": ["r²SCAN relaxation in a fixed cell, 5 runs (13 atoms, 576 k-points): from 16 s (2 steps) to 25 s (4 steps) on 16 vCPUs (AMD EPYC), summing to 1.8 min.", "r²SCAN DFPT Γ-point phonons with their ground state, 3 runs (13 atoms, 576 k-points): 38 to 44 min each on 16 vCPUs (AMD EPYC), summing to 2.1 h.", "Together these used 34 vCPU-hours."]}}